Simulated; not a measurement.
{"formula": "Y3Sc7", "space_group": "C2/m", "property": "relaxed structure and formation energy", "method": {"name": "r²SCAN", "program": "dft", "known_error": "On alloys and other crystals with few anions or none in our tests, it missed measured formation enthalpies by 0.05 eV per atom and volumes by 1.5% on average. Its competing phases and elements may have used any of our builds. Put on one zero, their energies agreed within 0.13 meV per atom in nine of ten, but about one magnetic run in fifty ended in another state."}, "notes": ["A learned potential took the relaxation's first steps, and DFT finished it. No distortion of lower symmetry was looked for, except any that an order of spins or orbitals brings, so the crystal may be unstable against one.", "The hull is built from a list of measured and predicted phases of these elements, in the same method. Most of those were relaxed by a learned potential and then loosely by DFT, which in a few left the potential's cell as it was.", "In our tests the cohesive energies of 22 transition metals missed by 0.4 eV per atom on average, and a compound carries its elements' errors in proportion.", "The states at the Fermi level are averaged over about 0.1 eV.", "A label such as Y1 counts that element's sites, in the structure's order.", "The formation energy is relative to hcp Y (ferromagnetic in r²SCAN, unlike the real metal; the moments lower that metal by about 40 meV per Y atom) and hcp Sc (ferromagnetic in r²SCAN, unlike the real metal; the moments lower that metal by about 40 meV per Sc atom).", "Our list of phases has no other structure of this formula, so none was compared.", "r²SCAN can give a metal moments that are too large, or that the real one lacks, and can choose the wrong order."], "structure": {"cell": {"a": 17.399, "b": 4.94, "c": 6.723, "beta": 105.54}, "sites": [["Y", "2a", 0, 0, 0], ["Y", "4i", 0.1979, 0, 0.6016], ["Sc", "2c", 0, 0, 0.5], ["Sc", "4i", 0.1992, 0, 0.0979], ["Sc", "4i", 0.3993, 0, 0.1995], ["Sc", "4i", 0.4015, 0, 0.7026]], "relaxed_in": "r²SCAN", "before_relaxation": {"source": "a calculated one from the Alexandria database", "space_group": "C2/m", "cell": {"a": 17.141, "b": 4.732, "c": 6.719, "beta": 101.58}, "sites": [["Y", "2a", 0, 0, 0], ["Y", "4i", 0.1968, 0, 0.6022], ["Sc", "2c", 0, 0, 0.5], ["Sc", "4i", 0.1999, 0, 0.0983], ["Sc", "4i", 0.3995, 0, 0.1975], ["Sc", "4i", 0.4019, 0, 0.6997]]}}, "values": {"formation_energy_eV_per_atom": 0.085, "energy_above_hull_meV_per_atom": 85, "cohesive_energy_eV_per_atom": 3.97, "band_gap_eV": 0.0, "states_at_fermi_level_per_eV_per_atom": 1.18, "unenhanced_sommerfeld_coefficient_mJ_per_K2_per_mol_of_atoms": 2.77, "density_g_per_cm3": 3.47, "volume_Å3_per_atom": 27.84, "magnetic_order": "antiferromagnetic", "kind_of_order_is_decided_in_this_method": true, "net_moment_μB_per_formula_unit": 0.0, "dimensions_of_bonding": 3, "is_polar": false, "nearest_neighbours_Å": {"Y–Sc": 3.33, "Sc–Sc": 3.35}, "neighbours": {"Y1": "12 Sc (6 at 3.35, 2 at 3.36 and 4 at 3.50 Å) [cuboctahedron]", "Y2": "10 Sc at 3.33 to 3.46 Å and 2 Y at 3.55 Å [cuboctahedron]", "Sc1": "4 Y (2 at 3.33 and 2 at 3.36 Å) and 8 Sc (4 at 3.37 and 4 at 3.48 Å) [cuboctahedron]", "Sc2": "5 Y at 3.33 to 3.39 Å and 7 Sc at 3.35 to 3.50 Å [cuboctahedron]", "Sc3": "8 Sc (4 at 3.35, 1 at 3.36 and 3 at 3.37 Å) and 4 Y (2 at 3.46 and 2 at 3.50 Å) [cuboctahedron]", "Sc4": "5 Y (2 at 3.35, 2 at 3.37 and 1 at 3.42 Å) and 7 Sc at 3.35 to 3.50 Å [cuboctahedron]"}, "lowest_mixture_of_other_formulas": [{"formula": "Sc", "share_of_atoms": 0.7}, {"formula": "Y", "share_of_atoms": 0.3}], "energy_above_that_mixture_meV_per_atom": 85}, "run_times": {"relaxation_and_ground_state": ["The learned potential PET-MAD, first guess at the structure, which DFT may not use (10 atoms): 22 s on 4 vCPUs (AMD EPYC).", "r²SCAN single point, 2 runs (10 atoms): 22 s (196 k-points, light settings) and 45 s (36 k-points, spin-polarised) on 4 vCPUs (Intel Xeon).", "r²SCAN single point, 55 runs (spin-polarised): from 20 s (10 atoms, 196 k-points, light settings) to 2.8 min (20 atoms, 192 k-points) on 16 vCPUs, summing to 50 min.", "r²SCAN relaxation, 2 runs (spin-polarised): 42 s (10 atoms, 162 k-points, 4 steps) and 79 s (20 atoms, 81 k-points, 5 steps) on 16 vCPUs (Intel Xeon).", "r²SCAN single point (10 atoms, 196 k-points, spin-polarised, light settings): 2.2 min on 16 vCPUs (Intel Xeon).", "r²SCAN single point with band energies (20 atoms, 192 k-points, bands at 131 k-points, spin-polarised): 86 s on 16 vCPUs (AMD EPYC).", "Together these used 15 vCPU-hours."]}}